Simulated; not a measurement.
{"formula": "FeSi2", "space_group": "Fm-3m", "property": "phonon-limited electrical resistivity", "method": {"name": "An attempt at harmonic phonons and their coupling to each spin's electrons by linear response in PBEsol, without spin–orbit coupling", "program": "dft", "known_error": "It leaves out magnons and disorder of the spins, and in our tests it gave 0.24 to 0.79 times the measured resistivities of seven magnets that are ordered at 300 K, and Fe's current a polarisation of 21%, against 77% measured in a film (arXiv:2412.20531)."}, "notes": ["It's in PBEsol since we don't run r²SCAN's linear response on magnets.", "The remaining notes are on the crystal's structure and ground state.", "r²SCAN puts the magnetic metals Cr, Fe and Co too low in energy beside many of their compounds, so one that has been made can seem unstable, most of all where that element is among its competing phases.", "r²SCAN can give a metal moments that are too large, or that the real one lacks, and can choose the wrong order."], "caution": "The crystal's structure or ground state is in some doubt; see the notes after the results.", "values": {"resistivity_300K_microohm_cm": null}, "structure": {"cell": {"a": 5.37}, "sites": [["Fe", "4a", 0, 0, 0], ["Si", "8c", 0.25, 0.25, 0.25]], "relaxed_in": "r²SCAN", "starting_structure": "a calculated one from the Materials Cloud three-dimensional crystals database, as copied in the data set Massive Atomic Diversity"}, "ground_state": {"method": "r²SCAN", "program": "dft", "energy_above_hull_meV_per_atom": 205, "magnetic_order": "antiferromagnetic"}, "notes_on_the_results": {"notes": ["No value is given. PBEsol loses its moments, so the response would be of another state than the ground state's. Either state may be the real one.", "The remaining notes are on the crystal's structure and ground state.", "The crystal lies 205 meV per atom above another structure of this formula, a measured one (COD 2106045) in space group Cmce.", "In its magnetic order, a distortion strains the crystal by up to 0.3%, which is averaged out in the structure that is given."]}, "run_times": {"this_property": ["PBEsol single point, 3 runs (6 atoms): from 3 s (108 k-points, spin-polarised) to 10 s (1,323 k-points, spin-polarised) on 4 vCPUs (AMD EPYC), summing to 19 s.", "PBEsol relaxation (6 atoms, 500 k-points, 5 steps): 8 s on 4 vCPUs (AMD EPYC).", "Together these used 1.8 vCPU-minutes."]}}